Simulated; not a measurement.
{"formula": "C10H8ClN3O4", "space_group": "P-1", "property": "spin–orbit splittings at the band edges", "method": {"name": "r²SCAN with spin–orbit coupling", "program": "dft", "known_error": "In our tests on 11 semiconductors with no atom heavier than tellurium, r²SCAN's split-off energies were typically 5% under the measured ones (in Carrier and Wei, arXiv:cond-mat/0403409), while its gaps are usually too narrow, and its spin splittings have had only one test against measurement (Sakano et al., arXiv:1205.3005)."}, "notes": ["The bands, and so the gap, were made self-consistent with spin–orbit coupling, with no atom moved.", "The crystal has an inversion, which with time reversal keeps every level twofold, so no band's spins are split.", "Coordinates of k are in the reciprocal axes of the conventional cell."], "caution": "The crystal's structure or ground state is in some doubt; see the notes after the results.", "structure": {"cell": {"a": 6.215, "b": 7.615, "c": 12.516, "alpha": 94.16, "beta": 101.1, "gamma": 112.26}, "sites": [["C", "2i", 0.0217, 0.2532, 0.2387], ["C", "2i", 0.0418, 0.9135, 0.7163], ["C", "2i", 0.1085, 0.2454, 0.4616], ["C", "2i", 0.1379, 0.4267, 0.3111], ["C", "2i", 0.166, 0.1068, 0.7863], ["C", "2i", 0.2337, 0.622, 0.3028], ["C", "2i", 0.2957, 0.6038, 0.4824], ["C", "2i", 0.3314, 0.7314, 0.4091], ["C", "2i", 0.3368, 0.2735, 0.9685], ["C", "2i", 0.4333, 0.2282, 0.0778], ["H", "2i", 0.0148, 0.7466, 0.8491], ["H", "2i", 0.1447, 0.2477, 0.5504], ["H", "2i", 0.2113, 0.3413, 0.9728], ["H", "2i", 0.2903, 0.1323, 0.1107], ["H", "2i", 0.417, 0.8858, 0.4276], ["H", "2i", 0.445, 0.8415, 0.9305], ["H", "2i", 0.4797, 0.3641, 0.9336], ["H", "2i", 0.5323, 0.3622, 0.1362], ["O", "2i", 0.1422, 0.5876, 0.1159], ["O", "2i", 0.208, 0.0929, 0.8928], ["O", "2i", 0.2215, 0.2566, 0.7492], ["O", "2i", 0.3278, 0.876, 0.2116], ["N", "2i", -0.0022, 0.9159, 0.6057], ["N", "2i", 0.1789, 0.4185, 0.4243], ["N", "2i", 0.2343, 0.6993, 0.2044], ["Cl", "2i", 0.3717, 0.6459, 0.622]], "relaxed_in": "r²SCAN+rVV10", "starting_structure": "a measured one from the Crystallography Open Database"}, "values": {"r²SCAN_gap_without_the_coupling_eV": 2.0, "r²SCAN_gap_with_the_coupling_eV": 2.0, "valence_top_at": "Γ", "conduction_bottom_at": "zone-boundary point k = (0, 0, 0.5)", "valence_spin_splitting_meV": 0, "valence_spin_splitting_coefficient_α_eV_Å": 0, "conduction_spin_splitting_meV": 0, "conduction_spin_splitting_coefficient_α_eV_Å": 0}, "ground_state": {"method": "r²SCAN+rVV10", "program": "dft", "energy_above_hull_meV_per_atom": 403, "magnetic_order": "none"}, "notes_on_the_results": {"notes": ["Without the coupling, neither edge is a threefold level that lies clear of the other bands, so no split-off energy is given.", "The remaining notes are on the crystal's structure and ground state.", "In our tests on crystals of molecules, so narrow a gap in r²SCAN+rVV10 was typically 25 to 40% narrower than HSE06's, which may itself be too narrow."]}, "run_times": {"this_property": ["r²SCAN single point, 2 runs (52 atoms): 10 s (18 k-points) and 33 s (90 k-points) on 16 vCPUs (Intel Xeon).", "r²SCAN single point with band energies, 2 runs (52 atoms, 18 k-points): 20 s (bands at 16 k-points) and 32 s (bands at 81 k-points) on 16 vCPUs (Intel Xeon).", "r²SCAN+SOC single point with band energies (52 atoms, 18 k-points, with a search for the band edges over many further k-points): 34 s on 16 vCPUs (Intel Xeon).", "Together these used 34 vCPU-minutes."]}}